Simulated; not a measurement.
{"formula": "KSb(PO4)2", "space_group": "R-3", "property": "lattice thermal conductivity", "of": {"temperature_K": 300}, "method": {"name": "the phonons' Boltzmann equation with three-phonon, four-phonon and isotope scattering, and wave-like tunnelling between branches, on forces from r²SCAN", "program": "The DFT code, phono3py 4.13 and FourPhonon 1.3, with our own scripts for the force constants", "known_error": "In our test of r²SCAN near 300 K on 7 crystals with such strongly damped phonons, it was typically a factor of 1.4 from the measured value, and mostly too low."}, "notes": ["The crystal is taken as perfectly ordered, and any mixing of its elements on one kind of site, as in a solid solution, would usually lower the conductivity, and greatly if their masses differ widely.", "The conductivity is a mean over directions, for the perfect lattice as it is at 0 K, whether or not that survives to this temperature.", "The force constants were fitted to the forces in 118 randomly displaced supercells, with Born charges found by perturbation theory with r²SCAN.", "The strongest bonds set the cubic forces' share, which says little of a loosely held atom.", "The carriers' medians are weighted by the heat that each mode carries, and that of the free path needn't be the product of the other two. These medians follow whichever modes still carry the heat, so more scattering can raise them.", "The carriers' speed along a direction is only its part that way, and the figures that name no direction are of the mean.", "Branches are counted from the lowest at each wavevector.", "The phonons' mesh has 729 wavevectors, and a listed mode's share of the heat is that of all its equivalent wavevectors together. The modes nearest Γ also stand for the longer waves that the mesh misses, so their shares, and those of the lowest frequencies, depend on the mesh. The four-phonon rates are sampled at random, so the lifetime and share of a mode that is scattered mostly that way can be far off.", "Tunnelling between branches is in the conductivity, and is left out of the shares of the heat and of the medians.", "An element's sites are numbered in the order in which the structure lists them.", "Wavevectors q are in the reciprocal axes of the conventional cell.", "The values leave out spin–orbit coupling.", "The remaining notes are on the crystal's structure and ground state.", "The gap in r²SCAN is typically 20 to 30% too narrow, by our tests."], "caution": "Some of these results are doubtful; see the notes after them.", "structure": {"cell": {"a": 4.784, "c": 25.423}, "sites": [["K", "3a", 0, 0, 0], ["Sb", "3b", 0, 0, 0.5], ["P", "6c", 0, 0, 0.2355], ["O", "6c", 0, 0, 0.2936], ["O", "18f", 0.017, 0.3787, 0.8792]], "relaxed_in": "r²SCAN", "starting_structure": "a calculated one from the Materials Project"}, "values": {"conductivity_W_per_m_K": 2.1, "conductivity_by_axis_W_per_m_K": {"a": 2.8, "b": 2.8, "c": 0.77}, "isotopically_pure_conductivity_W_per_m_K": 2.1, "conductivity_in_100_nm_grains_W_per_m_K": 1.7, "conductivity_by_axis_within_one_100_nm_grain_W_per_m_K": {"a": 2.3, "b": 2.3, "c": 0.62}, "frequency_below_which_heat_is_carried_in_100_nm_grains_cm-1": {"50%": 62, "90%": 298}, "percent_of_heat_by_the_lowest_three_branches_in_100_nm_grains": 55, "lattice_thermal_diffusivity_mm2_per_s": 1.1, "isochoric_heat_capacity_MJ_per_m3_K": 1.97, "heat_carriers": {"median_free_path_nm": 9.4, "median_speed_km_per_s": 2.7, "median_lifetime_ps": 3.5, "percent_of_heat_capacity_that_carries_half_the_heat": 1.1}, "heat_carriers_along_the_best_direction": {"median_speed_km_per_s": 2.1, "median_lifetime_ps": 3.4, "percent_of_heat_capacity_that_carries_half_the_heat": 0.76}, "heat_carriers_along_the_worst_direction": {"median_speed_km_per_s": 1.4, "median_lifetime_ps": 5.0, "percent_of_heat_capacity_that_carries_half_the_heat": 0.52}, "frequency_below_which_heat_is_carried_cm-1": {"50%": 54, "90%": 276}, "percent_of_heat_by_frequency_cm-1": {"0 to 50": 32, "50 to 100": 34, "100 to 150": 11, "150 to 200": 4, "200 to 250": 5, "250 to 300": 5, "300 to 350": 1, "350 to 400": 0, "400 to 450": 3, "over 450": 4}, "percent_of_heat_by_branch": {"1": 18, "2": 23, "3": 23, "4": 2, "5": 5, "6": 8, "7 to 36": 23}, "modes_that_carry_the_most_heat": [{"branch": 2, "at": "q = (1/9, 0, 1/3)", "equivalent_wavevectors": 6, "frequency_cm-1": 34, "speed_km_per_s": 3.4, "lifetime_ps": 33, "percent_of_heat": 7.5}, {"branch": 3, "at": "q = (1/9, 0, 0)", "equivalent_wavevectors": 6, "frequency_cm-1": 50, "speed_km_per_s": 5.3, "lifetime_ps": 9.7, "percent_of_heat": 6.6}, {"branch": 3, "at": "q = (0, 1/9, 1/3)", "equivalent_wavevectors": 6, "frequency_cm-1": 50, "speed_km_per_s": 5.2, "lifetime_ps": 12, "percent_of_heat": 6.3}, {"branch": 2, "at": "q = (1/9, 0, 0)", "equivalent_wavevectors": 6, "frequency_cm-1": 34, "speed_km_per_s": 3.7, "lifetime_ps": 12, "percent_of_heat": 4.0}, {"branch": 2, "at": "q = (1/9, 0, 2/3)", "equivalent_wavevectors": 6, "frequency_cm-1": 37, "speed_km_per_s": 3.0, "lifetime_ps": 27, "percent_of_heat": 3.6}, {"branch": 3, "at": "q = (1/9, 0, 1/3)", "equivalent_wavevectors": 6, "frequency_cm-1": 54, "speed_km_per_s": 5.1, "lifetime_ps": 5.5, "percent_of_heat": 2.9}, {"branch": 1, "at": "q = (0, 0, 1/3)", "equivalent_wavevectors": 2, "frequency_cm-1": 12, "speed_km_per_s": 2.6, "lifetime_ps": 110, "percent_of_heat": 2.5}, {"branch": 3, "at": "q = (0, 1/9, 2/3)", "equivalent_wavevectors": 6, "frequency_cm-1": 54, "speed_km_per_s": 4.7, "lifetime_ps": 6.4, "percent_of_heat": 2.1}], "heat_capacity_weighted_anharmonic_linewidth_percent_of_frequency": 4.1, "that_linewidth_without_four_phonon_scattering_percent": 2.6, "cubic_forces_at_classical_thermal_displacements_percent_of_harmonic": 14, "four_phonon_percent_of_heat_carrying_phonons_scattering": 24, "tunnelling_percent_of_conductivity": 13}, "ground_state": {"method": "r²SCAN", "program": "dft", "energy_above_hull_meV_per_atom": 0, "magnetic_order": "none"}, "notes_on_the_results": {"notes": ["The conductivity would be 34% higher without four-phonon scattering, and 1% lower in the relaxation-time approximation.", "Our own correction for the longest sound waves, which phono3py's mesh samples poorly, gives 12% of the conductivity.", "The grains' walls are taken to scatter every phonon. The conductivity in grains includes 0.27 W/(m K) of tunnelling, which was calculated again with the walls' scattering added to the modes' widths. The values by axis within one grain include tunnelling.", "Tunnelling isn't calculated again for the mean values without four-phonon scattering and with one isotope of each element, but is held at 0.28 W/(m K).", "By the fitted force constants, the lowest optical mode at Γ is 79 cm⁻¹, moving the atoms mostly perpendicular to c, with 87% of its kinetic energy on K; and the lowest mode of the waves that double the cell, at q = (0, 0, 3/2), is 37 cm⁻¹, moving the atoms mostly along c, with 40% of its kinetic energy on O (31% on O2), 40% on Sb and 20% on P. Under 40 cm⁻¹ the fit can be off by tens of cm⁻¹, and can hide a weak instability. A mode can be low because its atoms are heavy, so these shares needn't show which atom is held most loosely.", "At 300 K its phonons are strongly damped. Heat then also shifts their frequencies, which is left out, and can change the value by a third or more.", "The widths and the four-phonon share may be too high, and the conductivity too low, since the crystal has stiff bonds, with phonons up to 1289 cm⁻¹, and where such bonds swing, as in a molecular ion, this method can overstate four-phonon scattering.", "A separate calculation of its harmonic spectrum, by frozen waves, found no imaginary mode at its own wavevectors."]}, "run_times": {"this_property": ["Drawing of randomly displaced supercells: 2 s on 4 vCPUs (AMD EPYC).", "r²SCAN single point, 46 runs: from 6 s to 15 s (both of those: 60 atoms, 6 k-points) on 16 vCPUs, summing to 6.6 min.", "r²SCAN single point, 76 runs: from 11 s (36 atoms, 6 k-points) to 29 s (48 atoms, 2×2×2 k-mesh) on 4 vCPUs (AMD EPYC), summing to 25 min.", "r²SCAN DFPT permittivity and Born charges with their ground state (12 atoms, 64 k-points, further k-points of its own for the field's response): 11 s on 16 vCPUs (AMD EPYC).", "phono3py and FourPhonon, phonon Boltzmann transport with three-phonon scattering and randomly sampled four-phonon processes, after a fit of force constants to given forces (12 atoms, 729 three-phonon q-points): 3.8 min on 16 vCPUs (Intel Xeon).", "Together these used 4.5 vCPU-hours."]}}